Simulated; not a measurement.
{"formula": "NiCoPd2Te6", "space_group": "R3", "property": "Bader charges", "method": {"name": "r²SCAN, with Bader's analysis of the density", "program": "our DFT code", "known_error": "In our tests on over 100 crystals, our DFT code's and VASP's mean charges of an element differed by 0.01 e in the median, and by about 0.3 e at most, in perchlorates, where our DFT code's match a calculation with all the electrons."}, "notes": ["A Bader charge is not an oxidation state: in a salt it's usually smaller, and in an alloy it also counts how the atoms share the space.", "Our own script averages the atoms' charges, and gives any maximum of the density on a bond between two like atoms of a non-metal or metalloid to those atoms.", "Electrons between the atoms, as in an electride, count as an atom's unless the density has a maximum there.", "The values leave out spin–orbit coupling.", "The remaining notes are on the crystal's structure and ground state.", "r²SCAN can give a metal moments that are too large, or that the real one lacks, and can choose the wrong order."], "structure": {"cell": {"a": 6.789, "c": 17.515}, "sites": [["Ni", "3a", 0, 0, 0], ["Co", "3a", 0, 0, 0.5012], ["Pd", "3a", 0, 0, 0.302], ["Pd", "3a", 0, 0, 0.8029], ["Te", "9b", -0.0189, 0.632, 0.2363], ["Te", "9b", 0.0362, 0.3559, 0.0704]], "relaxed_in": "r²SCAN", "starting_structure": "a calculated one from the Alexandria database"}, "values": {"mean_charges_e": {"Ni": 0.2, "Co": 0.26, "Pd": -0.15, "Te": -0.03}, "mean_basin_volumes_Å3": {"Ni": 13.1, "Co": 12.9, "Pd": 18.4, "Te": 28.4}}, "ground_state": {"method": "r²SCAN", "program": "our DFT code", "energy_above_hull_meV_per_atom": 82, "magnetic_order": "ferromagnetic"}, "run_times": {"this_property": ["Our DFT code, r²SCAN single point with Bader charges, 2 runs (10 atoms, 8×8×8 k-mesh, spin-polarised): 2.7 to 9.1 min each on 16 vCPUs (Intel Xeon)."]}}